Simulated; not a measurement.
{"formula": "KBaYSi2O7", "space_group": "P2_1/c", "property": "point defect", "of": {"defect": "P on Si's site", "site": ["Si", "4e", 0.3265, 0.7287, 0.3786]}, "method": {"name": "r²SCAN supercell at one k-point, searched from several starting structures in PBEsol, corrected for its size, and set against HSE06's band edges", "program": "VASP 6.6.1, with our DFT code for the band edges and the permittivity, and pydefect 0.10.1 for the correction"}, "notes": ["Charges from +1 to −1 were calculated, in a supercell of 96 atoms whose images lie 11.3 Å apart. There, at one mean-value k-point, away from Γ, VASP relaxed eleven defect structures with PBEsol, and then, with r²SCAN, the best at each charge that the defect held. A relaxation stops, often at its first step in the second functional, once it is predicted to gain under 4 meV more in the first or 8 meV in the second, and that gain is counted. One that runs out of steps may have up to 50 meV left. The size correction (after Kumagai and Oba) uses a static permittivity of 9.0 to 11.9 by axis. Of two sites it is on the one that is lowest at a charge of +1, by 0.00 eV in PBEsol. Its other charges were started only there, and on another site its levels may differ.", "The remaining notes are on the crystal's structure and ground state.", "The gap in r²SCAN is typically 20 to 30% too narrow, by our tests."], "caution": "Some of these results are doubtful; see the notes after them.", "structure": {"cell": {"a": 9.78, "b": 5.729, "c": 14.237, "beta": 117.01}, "sites": [["K", "4e", 0.0041, 0.2347, 0.1351], ["Ba", "4e", 0.4648, 0.2309, 0.328], ["Y", "4e", 0.2612, 0.2406, 0.5218], ["Si", "4e", 0.171, 0.7447, 0.1464], ["Si", "4e", 0.3265, 0.7287, 0.3786], ["O", "4e", 0.0088, 0.2404, 0.4361], ["O", "4e", 0.1777, 0.7029, 0.7638], ["O", "4e", 0.2577, 0.0013, 0.6513], ["O", "4e", 0.2639, 0.5395, 0.6271], ["O", "4e", 0.2998, 0.0347, 0.9083], ["O", "4e", 0.3239, 0.5807, 0.9612], ["O", "4e", 0.4798, 0.7431, 0.3613]], "relaxed_in": "r²SCAN", "starting_structure": "a measured one from the Crystallography Open Database"}, "values": {"host_band_gap_eV": 6.49, "stable_charges": [1, -1], "transition_levels": [{"charges": "+1/-1", "above_valence_band_eV": 5.1, "below_conduction_band_eV": 1.39}], "formation_energy_with_fermi_level_at_valence_band_top_eV": {"+1": -3.37, "-1": 6.83}, "formation_energy_with_fermi_level_in_mid_gap_eV": -0.12, "growth_for_these_energies": {"favours_the_defect": "most", "chemical_potentials_from_elements_at_0_K_eV": {"P": -0.17, "Si": -1.55}, "in_equilibrium_with": ["solid BaY₂Si₃O₁₀ from the Materials Project", "solid K₃P₇ (structure by analogy)", "solid Y₂SiO₅ from the Materials Project", "solid KBaPO₄ from the Materials Project", "solid K₃Y(PO₄)₂ (structure by analogy)"]}}, "ground_state": {"method": "r²SCAN", "program": "our DFT code", "energy_above_hull_meV_per_atom": 0, "magnetic_order": "none"}, "notes_on_the_results": {"notes": ["Aligned by the mean electrostatic potential, HSE06's valence-band top lies 0.79 eV below r²SCAN's, and its conduction-band bottom 0.22 eV above r²SCAN's, whose gap is 5.47 eV with the supercell's settings. Unless it is said below, a deep level stays put while those edges move, so its depth changes by that edge's shift.", "The level (+1/−1) takes more than one electron at once (negative U), and there the charge 0 lies 0.24 eV higher with its electron self-trapped (and its self-interaction taken out).", "At a charge of +1, it has 4 O at 1.52 to 1.58 Å, where Si had 4 O at 1.61 to 1.67 Å. At a charge of −1, it has 3 O at 1.61 Å, where Si had 4 O at 1.61 to 1.67 Å (of which 1 O is now 3.30 Å away), and 2 O atoms have moved 1.3 to 1.8 Å away from the defect's site.", "The following capture's numbers are only for information, and aren't settled, since one of its two states is never stable. At a charge of 0 the defect can capture a hole from the valence-band top, which frees 5.34 eV. The atoms then move, by 3.4 amu^½ Å in mass-weighted distance, and give 2.95 eV to phonons, so the emission peaks at 2.38 eV. Of that relaxation, 0.40 eV is the correction for the cell's size, mostly for the ions' polarisation beyond it. The motion and its forces are only those within the cell. By the forces that set off that motion, the phonons' mean energy is 70 meV, and so the Huang–Rhys factor is 42. That makes the band 1.07 eV wide at half its height in the cold, and 1.15 eV at 300 K. The two states' parabolas cross 0.48 eV up, which is the classical barrier to capture without light. Any error in HSE06's gap passes into these energies. This capture is at the level (+1/0), 5.34 eV above the valence-band top and 1.15 eV below the conduction-band bottom. That isn't among the levels above, since the state at a charge of 0 misses being stable by 0.24 eV where it comes nearest. In that state the electron traps itself. 27% of its orbital is on one P, with 57% in all on three O nearby. The P's 4 bonds to O, of 1.52 to 1.58 Å, lengthen by between 0.07 and 0.14 Å. The P moves 0.32 Å relative to those neighbours.", "With the Fermi level at the valence-band top, the formation energy is 1.97 eV at a charge of 0. By these runs that charge is never stable.", "O₂ is taken as no richer than at 1000 K and 1 bar, and all else is at 0 K. With the Fermi level less than 3.37 eV above the valence-band top its energy is below zero, so it would form until it had pushed the Fermi level back.", "Only the nearest neighbours are listed, so longer bonds may be left out. HSE06 often makes so wide a gap too narrow, by a few tenths of an eV or, in the widest, by over 2 eV, so levels may lie further from one edge or both than is given, and one just inside the true gap may be missed. The edges' error also passes into the formation energies of charged states, and of those with a shallow or localised carrier."], "on_the_method": {"known_error": "Twenty donors' levels were 0.15 eV from measured ones on average, but the seven deeper than 0.1 eV were 0.4 off and the worst 1.4; formation energies were 0.5 eV off for Schottky and Frenkel pairs, nearly all in halides, and a like calculation of neutral oxygen vacancies was 0.8 eV off."}}, "run_times": {"this_property": ["Our DFT code, r²SCAN single point (48 atoms, 18 k-points): 10 s on 16 vCPUs (AMD EPYC).", "Our DFT code, HSE06 single point (48 atoms, 8 k-points): 2.5 min on 32 vCPUs (AMD EPYC).", "Our DFT code, r²SCAN single point with band energies (48 atoms, 30 k-points, bands at 4 k-points): 16 s on 16 vCPUs (AMD EPYC).", "Our DFT code, r²SCAN DFPT Γ-point phonons, permittivity and Born charges with their ground state (48 atoms, 18 k-points, further k-points of its own for the field's response): 2.6 min on 16 vCPUs (AMD EPYC).", "pydefect, finite-size charge corrections, 16 runs: 2 to 6 s each on 4 vCPUs, summing to 46 s.", "Its runs, timed or not, include those on the perfect crystal, and any on an element, but not those behind its hull of competing phases."]}}